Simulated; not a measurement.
{"formula": "PrCr2Si2C", "space_group": "P4/mmm", "property": "relaxed structure and formation energy", "method": {"name": "r²SCAN", "program": "our DFT code", "known_error": "On magnetic metals in our tests, it missed measured formation enthalpies by 0.08 eV per atom and volumes by 2% on average. Its competing phases and elements may have used one too. Put on one zero, their energies agreed within 0.13 meV per atom in nine of ten, but about one magnetic run in fifty ended in another state."}, "notes": ["A learned potential took the relaxation's first steps, and DFT finished it. No distortion of lower symmetry was looked for, except any that an order of spins or orbitals brings, so the crystal may be unstable against one.", "The hull is built from a list of measured and predicted phases of these elements, in the same method. Most of those were relaxed by a learned potential and then loosely by DFT, which in a few left the potential's cell as it was.", "The states at the Fermi level are averaged over about 0.1 eV.", "Our list of phases has no other structure of this formula, so none was compared.", "Pr is calculated as trivalent, with its 4f electrons held in the core, so their moment and levels are left out. Its PAW file is pslibrary's, regenerated with an added f projector that was set by agreement with VASP.", "Holding 4f in the core leaves false steps in formation energy from one lanthanide to the next. The energy above the hull mostly cancels these steps. r²SCAN puts the magnetic metals Cr, Fe and Co too low in energy beside many of their compounds, so one that has been made can seem unstable, most of all where that element is among its competing phases. In our tests, the formation energies of CoSb, Co₂P, Zr₂Co, HfCo₂, FeGe, FeSi and Cr₃Si lay about 0.1 to 0.2 eV per atom above measured ones, but those of Pt's alloys with Cr or Fe (CrPt₃, FePt, FePt₃ and Fe₃Pt) lay about as far below. A frozen 4f shell overstates the lanthanides' contraction. In our r²SCAN tests against measured cells, insulators' volumes were typically 2% too large with Pr or Nd and 1 to 2% too small with Dy to Tm, against 0.5% too large with Y, La or Lu.", "r²SCAN can give a metal moments that are too large, or that the real one lacks, and can choose the wrong order."], "structure": {"cell": {"a": 3.997, "c": 5.521}, "sites": [["Pr", "1a", 0, 0, 0], ["Cr", "2e", 0, 0.5, 0.5], ["Si", "2h", 0.5, 0.5, 0.2259], ["C", "1b", 0, 0, 0.5]], "relaxed_in": "r²SCAN", "before_relaxation": {"source": "a calculated one from the Materials Project", "space_group": "P4/mmm", "cell": {"a": 4.016, "c": 5.406}, "sites": [["Pr", "1a", 0, 0, 0], ["Cr", "2e", 0, 0.5, 0.5], ["Si", "2h", 0.5, 0.5, 0.2355], ["C", "1b", 0, 0, 0.5]]}}, "values": {"formation_energy_eV_per_atom": -0.41, "energy_above_hull_meV_per_atom": 34, "band_gap_eV": 0.0, "states_at_fermi_level_per_eV_per_atom": 0.43, "unenhanced_sommerfeld_coefficient_mJ_per_K2_per_mol_of_atoms": 1.0, "density_g_per_cm3": 5.89, "volume_Å3_per_atom": 14.7, "magnetic_order_without_4f_moments": "antiferromagnetic", "kind_of_order_is_decided_in_this_method": true, "net_moment_without_4f_moments_μB_per_formula_unit": 0.0, "dimensions_of_bonding": 3, "is_polar": false, "nearest_neighbours_Å": {"Cr–C": 2.0, "Si–Si": 2.49, "Pr–C": 2.76}, "neighbours": {"Pr": "2 C at 2.76 Å (180° apart), 8 Si at 3.09 Å and 8 Cr at 3.41 Å", "Cr": "2 C at 2.00 Å (180° apart), 4 Si at 2.51 Å, 4 Cr at 2.83 Å and 4 Pr at 3.41 Å", "Si": "1 Si at 2.49 Å, 4 Cr at 2.51 Å and 4 Pr at 3.09 Å [1 more Si at 3.03 Å]", "C": "4 Cr at 2.00 Å and 2 Pr at 2.76 Å [CCr₄Pr₂ octahedron]"}, "shortest_distances_of_other_pairs_Å": {"Pr–Pr": 4.0}, "lowest_mixture_of_other_formulas": [{"formula": "PrCr2Si2", "space_group": "I4/mmm", "share_of_atoms": 0.833, "formation_energy_eV_per_atom": -0.533, "structure_is_by_analogy": true}, {"formula": "C", "share_of_atoms": 0.167}], "energy_above_that_mixture_meV_per_atom": 34}, "measured": ["The measured magnetic order of its Pr atoms is ferromagnetic, with the Cr moments apparently ordered too, down to 2 K (Janatová, thesis, 2008). The calculation holds the 4f electrons of Pr in the core, and so leaves out their moments.", "A real order can be non-collinear, or repeat over a longer distance than any of the few arrangements that are calculated."], "notes_on_the_results": {"notes": ["The formation energy is relative to double hcp Pr, antiferromagnetic bcc Cr, diamond Si and graphite.", "The relaxed crystal is itself among the listed phases, one from the Materials Project, and the Materials Project or the COD lists a sample in its space group."]}, "run_times": {"relaxation_and_ground_state": ["The learned potential PET-OMat, first guess at the structure, which DFT may not use (6 atoms): 8 s on 4 vCPUs (AMD EPYC).", "Our DFT code, r²SCAN single point, 12 runs: from 5 s (6 atoms, 490 k-points, light settings) to 25 s (6 atoms, 972 k-points, spin-polarised) on 4 vCPUs (AMD EPYC), summing to 2.3 min.", "Our DFT code, r²SCAN single point, 5 runs (spin-polarised): from 7 s (12 atoms, 245 k-points, light settings) to 18 s (24 atoms, 128 k-points, light settings) on 16 vCPUs (AMD EPYC), summing to 58 s.", "Our DFT code, r²SCAN relaxation, 2 runs (spin-polarised): 11 s (6 atoms, 490 k-points, 7 steps) and 14 s (12 atoms, 256 k-points, 6 steps) on 16 vCPUs (AMD EPYC).", "Our DFT code, r²SCAN single point, 2 runs (spin-polarised, light settings): 20 s (6 atoms, 490 k-points) and 41 s (12 atoms, 256 k-points) on 4 vCPUs (AMD EPYC).", "Our DFT code, r²SCAN single point, 2 runs (12 atoms, spin-polarised, light settings): 6 s (245 k-points) and 10 s (250 k-points) on 16 vCPUs (AMD EPYC).", "Our DFT code, r²SCAN relaxation (12 atoms, 256 k-points, spin-polarised, 7 steps): 76 s on 16 vCPUs (AMD EPYC).", "Our DFT code, r²SCAN single point with band energies (12 atoms, 486 k-points, bands at 126 k-points, spin-polarised): 15 s on 16 vCPUs (AMD EPYC).", "Together these used 64 vCPU-minutes."]}}